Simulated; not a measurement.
{"formula": "Y8CoSn2", "space_group": "C2/m", "property": "orbital make-up of the electronic states", "method": {"name": "r²SCAN, with Löwdin's projections of the states", "program": "our DFT code", "known_error": "In our tests on 61 crystals, our DFT code and VASP agreed within 0.05 eV on a centre and 1 point on a share nine times in ten, but another choice of orbitals often changes a share by 10 to 60% of itself, and typically moves a centre by 0.1 eV, or by 0.3 for an early metal's d and 0.7 for a metal's p."}, "notes": ["Our DFT code projects the states on free atoms' orbitals, made orthogonal by Löwdin's method, and our own script averages over energy, so counts and shares are approximate.", "A shell's centre is the mean energy of the middle 80% of its filled states, over all its element's atoms, and its marks are the means around their 10% and 90% points. Its count includes its share of the bonds, so a formally empty shell has one too.", "Energies are from the Fermi level, and states are counted down to −12 eV, or −17 for Y 4d, Sn 5s and Sn 5p. A shell may have gaps between its marks, so its centre is a mean and needn't be a level. Weight in a distant band can pull a mark far out, and the centre too.", "Densities of states are of both spins, and are converged to about 5%, except beside narrow peaks and in dips. Those at the Fermi level are averaged over about 0.1 eV, so beside a steep edge they take in its tail.", "The rest of the states lies in shells that aren't named, such as most elements' outer s, or in no orbital, as between the atoms. Most metals' empty p shells aren't projected on, so their neighbours' counts and shares take in part of that weight.", "The d shell of Y is wide enough to take in part of the neighbours' states, so its weight in the filled states and at the Fermi level can be too high.", "These states are calculated without spin–orbit coupling, which would split Sn 5p.", "The remaining notes are on the crystal's structure and ground state.", "r²SCAN puts the magnetic metals Cr, Fe and Co too low in energy beside many of their compounds, so one that has been made can seem unstable, most of all where that element is among its competing phases.", "A non-collinear magnetic order, of which none was calculated, may be lower.", "r²SCAN can give a metal moments that are too large, or that the real one lacks, and can choose the wrong order."], "values": {"filled_shells": {"Y 4d": {"electrons_per_atom": 2.0, "centre_eV": -1.32, "lower_mark_eV": -3.4, "upper_mark_eV": -0.2}, "Co 3d": {"electrons_per_atom": 7.9, "centre_eV": -1.81, "lower_mark_eV": -2.4, "upper_mark_eV": -1.1}, "Sn 5s": {"electrons_per_atom": 1.4, "centre_eV": -7.54, "lower_mark_eV": -7.9, "upper_mark_eV": -6.0}, "Sn 5p": {"electrons_per_atom": 3.2, "centre_eV": -2.18, "lower_mark_eV": -3.4, "upper_mark_eV": -0.8}}, "states_at_the_fermi_level_per_eV_per_atom": 0.53, "mean_states_per_eV_per_atom_in_ranges_from_the_fermi_level": {"−1.5 to 0 eV": 0.95, "−0.3 to 0 eV": 0.82, "0 to 0.3 eV": 0.68, "0 to 1.5 eV": 1.02}, "shares_at_the_fermi_level_percent": {"Y 4d": 79, "Sn 5p": 6, "Co 3d": 2, "the rest": 13}, "states_at_the_fermi_level_per_eV_per_atom_of_its_element": {"Y 4d": 0.57, "Co 3d": 0.11, "Sn 5s": 0.011, "Sn 5p": 0.19}}, "structure": {"cell": {"a": 19.209, "b": 4.683, "c": 7.079, "beta": 96.44}, "sites": [["Y", "4i", 0.0946, 0, 0.5118], ["Y", "4i", 0.1342, 0, 0.0255], ["Y", "4i", 0.2798, 0, 0.6718], ["Y", "4i", 0.4966, 0, 0.2214], ["Co", "2a", 0, 0, 0], ["Sn", "4i", 0.3214, 0, 0.2347]], "relaxed_in": "r²SCAN", "starting_structure": "a calculated one from the Alexandria database"}, "ground_state": {"method": "r²SCAN", "program": "our DFT code", "energy_above_hull_meV_per_atom": 107, "magnetic_order": "antiferromagnetic"}, "notes_on_the_results": {"notes": ["Within 1.5 eV of the Fermi level the density of states, per eV and atom and averaged over about 0.1 eV, is highest (1.30) at −1.35 eV. It stays above half of that from −2.58 to −0.08 eV, which reaches beyond those 1.5 eV. Within 1.5 eV of the Fermi level it is lowest (0.51) at +0.05 eV."]}, "run_times": {"this_property": ["Our DFT code, r²SCAN single point with density of states (22 atoms, 80 k-points, 560-point k-mesh for the density of states, spin-polarised): 11 min on 16 vCPUs (Intel Xeon)."]}}